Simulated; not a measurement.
{"material": "amorphous SiO₂/largely crystalline HfO₂ with an oxide layer of 75% Gd and 25% V", "family": "dipole layers between amorphous silica and largely crystalline hafnia", "design": {"dopant": "V", "codopant": "Gd", "share": 75}, "added_cations_1e14_per_cm2": {"Gd": 5.44, "V": 1.81}, "method": "Learned potentials made this structure. NEP89 quenched the two films, and PET-MAD relaxed them, and then, with every mass set to 25 u, melted the middle of the stack at 5000 K, held it at 3200 K for 4.5 ps, cooled it to 1400 K in 9 ps and then to 100 K, and relaxed it. r²SCAN in VASP at 420 eV (PAW, Γ point, dipole correction) then relaxed it for up to 12 steps, towards 0.12 eV/Å. Atoms tagged 0 stayed where the potentials put them, and those tagged 2 moved as one body. A threshold shift is the vacuum step of a blank, which is the same stack with a layer of HfO₂, less this stack's. The learned potential is poor for open 4f shells, so it melted Y in place of Gd, and only the DFT relaxation tells the two apart. There Gd is trivalent, with its 4f electrons held in the core, so their levels are left out of the gap. Our DFT code has no PAW file of Eu, Gd or Yb with 4f in the core, so VASP calculated these cells. The undoped ones are our DFT code's.", "check_against_measurements": "This method missed its check: for six elements, differences between mean shifts were 0.32 V off, where 0.25 was allowed and predicting no change gives 0.44. That supports a large change's direction, and not its size. The other quantities are unchecked. Measured with Gd alone, in other stacks: about −0.35 V from a cap of unknown dose, though +0.11 V without the gate's silicon overlayer (Caraveo-Frescas et al., Applied Physics Letters, 2012). No measured shift was compared for V.", "limits": "There is no silicon channel, gate metal or fixed charge, and the layer was put at the interface by hand. The potentials have no explicit long-range electrostatics. PET-MAD's energies favour large dipoles more than r²SCAN's do, so it probably exaggerates differences between layers. The slab's free faces can set its gap. The melt's height is fixed by an assumed volume for each oxide, which the added thickness mostly repeats.", "note": "This is one small glass. Its step scatters from glass to glass by 0.6 to 1.2 V, depending on the layer, so only the mean of many is a prediction. A state's shares are of its weight inside VASP's PAW spheres, and another division would give other shares.", "zero_of_the_shifts": "The blank only adds HfO₂ to HfO₂, which should shift nothing, yet its vacuum step lies 0.26 ± 0.05 V from that of the stack with no layer, for an unknown cause. So the zero of these shifts is unsure by about that much, and those from the blank were mostly more negative than the measured ones.", "threshold_shift_of_all_cells_V": {"mean": -0.349, "standard_error": 0.066, "cells": 128, "mean_from_the_stack_with_no_layer": -0.084}, "r2SCAN": {"vacuum_step_hafnia_less_silica_eV": 0.043, "slab_gap_eV": 2.397, "highest_filled_state_shares": {"Si": 0.0, "O": 0.92, "Hf": 0.08, "Gd": 0.0, "V": 0.0}, "lowest_empty_state_shares": {"Si": 0.0, "O": 0.19, "Hf": 0.01, "Gd": 0.04, "V": 0.76}, "threshold_shift_V": -1.203, "largest_force_left_eV_per_angstrom": 0.205, "dopants": {"Gd": {"effective_coordination_number": 5.56, "oxygen_bond_angstrom": 2.298, "share_of_its_oxygens_on_Si": 0.45, "share_of_its_oxygens_on_Hf": 0.45}, "V": {"effective_coordination_number": 3.92, "oxygen_bond_angstrom": 1.715, "share_of_its_oxygens_on_Si": 0.12, "share_of_its_oxygens_on_Hf": 0.5}}, "Si_O_Si_bridges": 43, "oxygens_on_one_Si": 10, "O_O_bonds": 0}, "structure_from_the_learned_potentials": {"cell_angstrom": [10.5, 10.5, 30.0], "elements": "Si Si O O Si O Si O Si Si O O O O O O Si O O Si O O Si O O O O O Si O O O O Si O O Si Si O O Si O Si Si O O Si Si O O O O O O Si O O O O O O O Si O O Si O Si Si O O Si O O O O O O Hf O Hf O O O Hf O O O O O O O Hf O O Hf O O O Hf O Hf Hf Hf Hf O Hf O Hf Hf O Hf O O O O O Hf O O Hf Hf O O Hf Hf O O O O O O O O O Hf Hf O O O Hf O Hf Hf O Gd O O O Gd O O O V Gd O O Gd O O O V Gd Gd O O", "tags": "0101000011100001110111100100111111100110000111000101011000111001111011102221111221112111112212221111212212212112212121122121211112111222112111121111111111111111111111", "positions_angstrom": [[4.026, 0.804, 6.303], [9.339, 4.793, 13.824], [7.85, 9.579, 5.457], [8.67, 7.774, 12.097], [6.425, 9.243, 6.214], [7.815, 1.216, 8.67], [9.622, 6.257, 6.132], [5.628, 2.714, 8.95], [4.53, 8.06, 11.112], [4.831, 4.081, 9.196], [0.456, 4.822, 14.133], [0.784, 2.546, 5.612], [5.471, 4.987, 5.663], [0.204, 5.222, 5.432], [9.85, 6.064, 7.751], [5.435, 7.7, 9.761], [6.959, 2.106, 9.738], [2.34, 3.242, 12.23], [6.724, 6.075, 7.724], [8.918, 8.003, 10.508], [10.361, 4.35, 9.886], [5.781, 5.194, 9.885], [2.897, 2.485, 10.961], [9.876, 7.841, 5.785], [8.093, 5.905, 5.622], [5.035, 9.518, 11.672], [2.8, 4.302, 5.551], [1.184, 4.244, 7.624], [9.432, 8.692, 13.229], [6.481, 1.201, 11.0], [1.516, 6.508, 9.082], [2.069, 1.799, 9.698], [8.352, 0.968, 14.123], [6.486, 6.534, 9.277], [7.984, 6.841, 9.838], [3.598, 0.368, 7.836], [8.024, 10.09, 8.58], [1.591, 8.025, 9.814], [4.843, 6.963, 12.268], [4.524, 2.376, 6.147], [1.084, 0.961, 5.915], [5.212, 10.276, 5.83], [9.383, 9.387, 6.026], [8.158, 10.177, 15.15], [8.809, 3.442, 14.488], [3.91, 1.285, 11.315], [1.238, 4.073, 6.013], [2.177, 0.593, 8.625], [4.113, 4.438, 7.804], [5.513, 1.165, 13.454], [6.049, 7.687, 5.816], [2.91, 7.865, 10.803], [2.629, 0.649, 5.434], [8.288, 9.416, 10.011], [9.766, 1.153, 13.101], [6.734, 9.429, 7.817], [9.28, 9.691, 7.632], [1.032, 0.646, 7.503], [7.956, 3.296, 10.231], [3.735, 3.822, 10.357], [1.864, 9.538, 9.227], [10.432, 10.447, 5.334], [4.257, 4.004, 6.246], [9.439, 10.001, 16.139], [0.128, 8.142, 14.09], [9.359, 3.626, 11.013], [0.034, 8.027, 10.36], [0.467, 5.274, 8.644], [5.241, 0.633, 11.953], [9.765, 10.122, 12.502], [9.672, 2.202, 11.822], [6.55, 6.152, 6.13], [5.402, 9.817, 23.855], [7.868, 8.398, 22.512], [2.852, 9.94, 23.968], [3.684, 1.458, 18.103], [3.802, 3.045, 20.205], [0.046, 1.122, 21.931], [2.427, 3.085, 18.671], [10.375, 9.968, 24.011], [9.704, 1.394, 23.658], [6.413, 5.113, 18.153], [0.086, 8.269, 21.922], [6.366, 2.748, 16.322], [9.471, 4.731, 23.525], [1.126, 4.666, 18.59], [0.448, 1.403, 14.11], [1.708, 10.18, 16.584], [5.273, 5.037, 21.845], [0.157, 4.803, 21.925], [2.964, 6.598, 23.896], [7.892, 4.546, 22.341], [5.036, 1.418, 19.925], [0.467, 3.057, 23.804], [8.337, 6.423, 23.986], [6.624, 10.002, 22.285], [9.246, 9.952, 19.607], [6.286, 3.153, 19.758], [3.641, 4.686, 18.237], [2.365, 6.314, 18.335], [5.432, 1.341, 22.049], [5.272, 8.456, 19.68], [4.107, 8.28, 23.406], [1.797, 3.053, 22.279], [7.739, 10.218, 18.258], [2.62, 8.307, 21.992], [1.508, 10.003, 22.362], [1.162, 5.991, 16.474], [4.159, 1.094, 23.659], [10.191, 1.296, 19.83], [1.316, 6.584, 20.19], [9.529, 8.073, 23.563], [0.277, 6.483, 23.867], [5.317, 8.364, 21.744], [2.697, 4.845, 22.051], [9.078, 2.901, 20.147], [5.684, 1.784, 24.666], [5.12, 4.918, 19.721], [1.225, 10.022, 20.228], [8.554, 3.003, 24.367], [6.833, 6.372, 22.468], [10.134, 4.603, 19.907], [7.943, 0.913, 22.937], [1.146, 2.913, 20.338], [4.226, 4.981, 23.56], [7.883, 6.506, 18.638], [8.891, 1.535, 17.936], [5.756, 7.321, 15.659], [1.559, 8.29, 18.367], [3.383, 3.058, 23.729], [3.992, 10.114, 19.982], [6.566, 6.578, 20.3], [4.494, 9.303, 17.713], [5.455, 6.81, 23.842], [2.637, 1.189, 22.137], [1.59, 6.507, 22.297], [7.408, 3.161, 18.08], [6.611, 10.185, 20.252], [5.915, 4.336, 24.346], [6.279, 1.111, 18.291], [2.45, 10.191, 18.501], [9.199, 6.481, 20.194], [10.485, 8.174, 19.72], [6.744, 2.851, 23.427], [8.521, 6.047, 14.364], [0.556, 8.282, 16.204], [4.064, 6.868, 19.407], [8.853, 4.673, 18.244], [6.945, 10.291, 16.191], [3.84, 4.914, 12.629], [8.042, 8.878, 14.178], [6.893, 8.339, 18.379], [1.71, 3.238, 16.378], [1.604, 4.713, 15.419], [0.314, 1.364, 16.228], [4.27, 9.566, 15.121], [5.796, 4.662, 13.447], [6.782, 2.879, 14.21], [3.064, 5.043, 14.684], [1.127, 1.382, 18.394], [9.161, 4.733, 12.175], [4.467, 8.308, 16.183], [5.028, 0.865, 16.388], [6.642, 6.779, 13.759], [3.086, 7.39, 16.515], [9.514, 7.711, 17.953]]}, "structure_after_r2SCAN": {"cell_angstrom": [10.5, 10.5, 30.0], "elements": "Si Si O O Si O Si O Si Si O O O O O O Si O O Si O O Si O O O O O Si O O O O Si O O Si Si O O Si O Si Si O O Si Si O O O O O O Si O O O O O O O Si O O Si O Si Si O O Si O O O O O O Hf O Hf O O O Hf O O O O O O O Hf O O Hf O O O Hf O Hf Hf Hf Hf O Hf O Hf Hf O Hf O O O O O Hf O O Hf Hf O O Hf Hf O O O O O O O O O Hf Hf O O O Hf O Hf Hf O Gd O O O Gd O O O V Gd O O Gd O O O V Gd Gd O O", "tags": "0101000011100001110111100100111111100110000111000101011000111001111011102221111221112111112212221111212212212112212121122121211112111222112111121111111111111111111111", "positions_angstrom": [[4.026, 0.804, 6.303], [9.473, 4.762, 13.82], [7.85, 9.579, 5.457], [8.647, 7.676, 12.014], [6.425, 9.243, 6.214], [7.815, 1.216, 8.67], [9.622, 6.257, 6.132], [5.628, 2.714, 8.95], [4.559, 8.191, 11.038], [4.815, 4.072, 9.187], [0.554, 5.109, 13.736], [0.784, 2.546, 5.612], [5.471, 4.987, 5.663], [0.204, 5.222, 5.432], [9.85, 6.064, 7.751], [5.446, 7.771, 9.687], [6.97, 2.142, 9.705], [2.258, 3.353, 12.175], [6.724, 6.075, 7.724], [8.903, 7.95, 10.435], [10.363, 4.437, 9.916], [5.693, 5.24, 9.889], [2.833, 2.527, 10.968], [9.876, 7.841, 5.785], [8.093, 5.905, 5.622], [5.049, 9.66, 11.575], [2.8, 4.302, 5.551], [1.184, 4.244, 7.624], [9.448, 8.688, 13.034], [6.508, 1.323, 11.023], [1.546, 6.5, 9.046], [2.053, 1.784, 9.705], [8.403, 1.083, 13.626], [6.45, 6.549, 9.256], [7.965, 6.79, 9.79], [3.598, 0.368, 7.836], [8.024, 10.09, 8.58], [1.596, 8.019, 9.776], [4.91, 7.126, 12.188], [4.524, 2.376, 6.147], [1.084, 0.961, 5.915], [5.212, 10.276, 5.83], [9.383, 9.387, 6.026], [8.166, 10.411, 14.801], [9.234, 3.419, 14.686], [3.899, 1.394, 11.354], [1.238, 4.073, 6.013], [2.177, 0.593, 8.625], [4.113, 4.438, 7.804], [5.544, 1.362, 13.432], [6.049, 7.687, 5.816], [2.94, 7.896, 10.746], [2.629, 0.649, 5.434], [8.254, 9.371, 9.989], [9.862, 1.076, 12.696], [6.734, 9.429, 7.817], [9.28, 9.691, 7.632], [1.032, 0.646, 7.503], [7.945, 3.383, 10.09], [3.679, 3.815, 10.288], [1.851, 9.536, 9.204], [10.432, 10.447, 5.334], [4.257, 4.004, 6.246], [9.474, 10.363, 15.736], [0.165, 8.117, 13.822], [9.348, 3.592, 10.902], [0.016, 7.979, 10.273], [0.467, 5.274, 8.644], [5.248, 0.759, 11.951], [9.806, 10.031, 12.18], [9.763, 2.091, 11.405], [6.55, 6.152, 6.13], [5.211, 10.254, 23.396], [7.677, 8.835, 22.053], [2.661, 10.378, 23.509], [3.586, 1.891, 17.694], [3.658, 3.457, 19.788], [-0.151, 1.578, 21.474], [2.314, 3.5, 18.265], [10.184, 10.406, 23.552], [9.513, 1.831, 23.199], [6.331, 5.507, 17.76], [-0.093, 8.698, 21.471], [6.444, 3.134, 15.917], [9.28, 5.169, 23.066], [1.029, 5.08, 18.168], [0.558, 1.364, 13.664], [1.753, 10.627, 16.184], [5.101, 5.47, 21.391], [-0.028, 5.228, 21.476], [2.772, 7.035, 23.436], [7.701, 4.983, 21.882], [4.902, 1.851, 19.459], [0.276, 3.494, 23.345], [8.146, 6.861, 23.527], [6.432, 10.439, 21.826], [9.113, 10.365, 19.209], [6.145, 3.56, 19.334], [3.529, 5.109, 17.842], [2.27, 6.736, 17.982], [5.241, 1.779, 21.59], [5.151, 8.874, 19.251], [3.916, 8.718, 22.947], [1.606, 3.49, 21.82], [7.59, 10.65, 17.9], [2.429, 8.744, 21.533], [1.317, 10.441, 21.902], [1.116, 6.352, 16.098], [3.968, 1.531, 23.2], [10.058, 1.724, 19.367], [1.136, 6.979, 19.754], [9.338, 8.51, 23.104], [0.086, 6.921, 23.408], [5.141, 8.804, 21.294], [2.506, 5.283, 21.592], [8.91, 3.355, 19.598], [5.494, 2.222, 24.207], [5.012, 5.326, 19.288], [1.062, 10.492, 19.793], [8.363, 3.441, 23.908], [6.642, 6.81, 22.009], [10.022, 5.058, 19.455], [7.752, 1.351, 22.478], [0.968, 3.339, 19.888], [4.035, 5.418, 23.101], [7.77, 6.938, 18.22], [8.785, 1.884, 17.542], [5.721, 7.591, 15.454], [1.492, 8.729, 18.029], [3.192, 3.495, 23.27], [3.866, 10.526, 19.532], [6.422, 7.005, 19.861], [4.451, 9.73, 17.269], [5.264, 7.247, 23.383], [2.446, 1.626, 21.678], [1.399, 6.945, 21.838], [7.38, 3.583, 17.742], [6.46, 10.614, 19.8], [5.724, 4.774, 23.887], [6.16, 1.542, 17.849], [2.338, 10.654, 18.099], [9.057, 6.927, 19.769], [10.345, 8.619, 19.293], [6.553, 3.288, 22.968], [8.44, 5.865, 14.323], [0.616, 8.724, 15.875], [3.954, 7.291, 18.994], [8.769, 5.142, 17.803], [6.934, 10.658, 15.79], [3.846, 5.102, 12.384], [8.086, 8.999, 13.976], [6.799, 8.759, 17.985], [1.767, 3.616, 16.001], [1.672, 5.1, 15.091], [0.197, 1.846, 15.757], [4.248, 9.804, 14.64], [5.805, 4.759, 13.156], [7.036, 3.113, 13.894], [3.167, 5.462, 14.421], [1.007, 1.814, 17.953], [8.992, 4.422, 12.251], [4.41, 8.645, 15.824], [4.937, 1.247, 15.893], [6.662, 6.851, 13.644], [2.98, 7.79, 16.182], [9.437, 8.127, 17.538]]}, "run_times": ["melt and quench of 2 cells with the learned potential PET-MAD, 64 runs (166 atoms): 2,123 to 7,068 s each on 4 vCPUs (AMD EPYC, Intel Xeon).", "r²SCAN relaxation in VASP, 128 runs (166 atoms): 1,186 to 7,533 s each on 16 vCPUs (AMD EPYC, Intel Xeon).", "HSE06 single point in VASP, 4 runs (166 atoms): 1,596 to 2,105 s each on 16 vCPUs (AMD EPYC)."]}